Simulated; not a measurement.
{"formula": "ZnInBrCl2", "space_group": "P2_1/m", "property": "refractive index and optical absorption", "method": {"name": "r²SCAN+rVV10 by independent particles, moved to HSE06's gap, without excitons, local fields, phonons or spin–orbit coupling", "program": "dft", "known_error": "In our tests on 54 crystals with direct gaps over 1.2 eV, it missed the refractive index measured below the gap by 3% on average, while Abbe numbers were about a quarter too high, and absorption near the edge was often only half the measured."}, "notes": ["The onsets share the error of HSE06's gap. In our tests on 31 oxides and halides of Zn, Cd, Ga, In, Ge, Sn or Sb, HSE06's gap was nearly always narrower than the measured one, by 0.55 eV on average.", "Coordinates of k are in the reciprocal axes of the conventional cell.", "The remaining notes are on the crystal's structure and ground state.", "The gap of a halide in r²SCAN+rVV10 is typically 25 to 35% too narrow, by our tests."], "caution": "The crystal's structure or ground state is in some doubt; see the notes after the results.", "values": {"refractive_index_at_long_wavelengths": 2.06, "electronic_permittivity": 4.26, "refractive_index_at_589_nm": 2.15, "refractive_index_at_589_nm_by_polarisation": {"along a": 2.09, "along b": 2.16, "perpendicular to the ab plane": 2.21}, "birefringence_at_long_wavelengths": 0.077, "birefringence_at_589_nm": 0.115, "abbe_number": 15, "onset_of_direct_absorption_at_1_per_μm_eV": 3.83, "onset_above_band_gap_eV": 0.02, "onset_of_direct_absorption_at_10_per_μm_eV": 4.02, "direct_absorption_at_589_nm_per_μm": 0, "efficiency_of_an_ideal_solar_cell_0.5_μm_thick_by_direct_absorption_percent": 0.2}, "structure": {"cell": {"a": 7.607, "b": 5.281, "c": 6.98, "beta": 103.82}, "sites": [["Zn", "2e", 0.0374, 0.25, 0.1881], ["In", "2e", 0.4048, 0.25, 0.7915], ["Br", "2e", 0.3496, 0.25, 0.3448], ["Cl", "2e", 0.8074, 0.25, 0.3316], ["Cl", "2e", 0.979, 0.25, 0.8511]], "relaxed_in": "r²SCAN+rVV10", "starting_structure": "a calculated one from the Alexandria database"}, "ground_state": {"method": "r²SCAN+rVV10", "program": "dft", "energy_above_hull_meV_per_atom": 31, "magnetic_order": "none"}, "notes_on_the_results": {"notes": ["Every transition is moved up by 0.50 eV, which makes the least direct gap 3.82 eV, as in HSE06. That is also its band gap, to within 0.02 eV.", "The transition across r²SCAN+rVV10's least direct gap, at a point near k = (0.46, 0, −0.3), is allowed: its Kane energy 2|p|²/m is 1.45 eV, as a mean over polarisations.", "Some polarisation reaches 1 per μm at 3.82 eV, and at 4.17 eV all of them do, a spread of 0.35 eV. The first polarisation lies perpendicular to the ab plane and the last along a, 90° apart.", "Up to 11 eV, the mean ε₂, smoothed by 0.1 eV, has peaks of 4.9 at 4.3 eV, 5.0 at 5.7 eV, 5.5 at 7.2 eV and 3.6 at 8.5 eV.", "The remaining notes are on the crystal's structure and ground state.", "The crystal's relaxation moved far from the starting structure."]}, "run_times": {"this_property": ["HSE06 single point with band energies (10 atoms, 18 k-points, bands at 11 k-points): 18 s on 16 vCPUs (Intel Xeon).", "r²SCAN+rVV10 single point with independent-particle optics (10 atoms, 60 k-points, 30-point k-mesh for the optics, 96 bands, k·p interpolation between the k-points): 66 s on 4 vCPUs (Intel Xeon).", "r²SCAN+rVV10 single point with independent-particle optics (10 atoms, 60 k-points, 1 k-point for the optics, 22 empty bands): 36 s on 4 vCPUs (Intel Xeon).", "Together these used 12 vCPU-minutes."]}}